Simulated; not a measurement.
{"formula": "CsFeP2O7", "space_group": "P2_1/c", "property": "magnetic ground state among collinear orders", "method": {"name": "r²SCAN+U (U = 2.5 eV on Fe)", "program": "dft", "known_error": "On oxides and halides with a U in our tests, it told rightly whether a magnet has a net moment or is an antiferromagnet in 158 of 184, missed measured ordered moments by 0.3 μB on average, and gave an order to 10 of 11 that really have none. Its competing phases and elements may have used any of our builds. Put on one zero, their energies agreed within 0.13 meV per atom in nine of ten, but about one magnetic run in fifty ended in another state."}, "notes": ["The moments are spins alone, and a site's is that within a sphere whose radius is about 0.4 of its atom's shortest bond.", "A label such as O1 counts that element's sites, in the structure's order.", "In our tests on oxides, the gap in r²SCAN with a U missed measured ones by 0.5 eV on average, and was about as often too wide as too narrow."], "caution": "Some of these results are doubtful; see the notes after them.", "values": {"magnetic_order": "antiferromagnetic", "kind_of_order_is_decided_in_this_method": true, "net_moment_μB_per_formula_unit": 0.0, "site_moments_μB": {"Fe": [4.09, -4.09], "O1": [0.05, -0.05], "O2": [0.07, -0.07], "O3": [0.07, -0.07], "O5": [0.06, -0.06], "O6": [0.05, -0.05], "O7": [0.07, -0.07]}, "list_of_orders": [{"order": "the ground state's order (spins opposed in none of the Fe–Fe pairs at 5.16 Å, all at 5.33 Å and all at 5.34 Å)", "energy_meV_per_magnetic_atom": -13.1}, {"order": "spins opposed in all of the Fe–Fe pairs at 5.16 Å, none at 5.33 Å and none at 5.34 Å", "energy_meV_per_magnetic_atom": -13.0}, {"order": "spins opposed in all of the Fe–Fe pairs at 5.16 Å, none at 5.33 Å and all at 5.34 Å", "energy_meV_per_magnetic_atom": -11.7}, {"order": "spins opposed in none of the Fe–Fe pairs at 5.16 Å, all at 5.33 Å and none at 5.34 Å", "energy_meV_per_magnetic_atom": -8.9}, {"order": "parallel spins", "energy_meV_per_magnetic_atom": 0}]}, "structure": {"cell": {"a": 7.712, "b": 9.997, "c": 8.43, "beta": 104.81}, "sites": [["Cs", "4e", 0.1961, 0.2049, 0.0389], ["Fe", "4e", 0.2402, 0.6008, 0.2585], ["P", "4e", 0.1317, 0.5925, 0.8341], ["P", "4e", 0.4234, 0.6258, 0.6815], ["O", "4e", 0.0117, 0.5005, 0.2651], ["O", "4e", 0.0941, 0.7349, 0.77], ["O", "4e", 0.1584, 0.5805, 0.0164], ["O", "4e", 0.3178, 0.5465, 0.7963], ["O", "4e", 0.3183, 0.6007, 0.5068], ["O", "4e", 0.3893, 0.0665, 0.7732], ["O", "4e", 0.433, 0.7273, 0.2322]], "relaxed_in": "r²SCAN+U (U = 2.5 eV on Fe)", "starting_structure": "a measured one from the Crystallography Open Database"}, "ground_state": {"method": "r²SCAN+U", "program": "dft", "energy_above_hull_meV_per_atom": 0}, "notes_on_the_results": {"notes": ["By their coarse meshes of k-points, the list's energies can be several meV off.", "Spins are parallel out to 5.16 Å, and opposed in all of the Fe–Fe pairs at 5.33 Å and in all at 5.34 Å. The spins form alternating (100) layers, 3.6 to 3.9 Å apart.", "This is the lowest state found from 14 collinear starts. The list's distances and energies, per Fe, are from rougher runs with fewer k-points, on the structure relaxed from parallel spins. With the full k-points, and relaxed only where that promised a gain, this state lies 13.1 meV per Fe below parallel spins. Relaxing this order promised next to no gain, so its structure is the one to which the parallel start relaxed. The list leaves out further states, from −8.9 up."]}}